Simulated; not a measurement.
{"formula": "Mg(NH3)2Cl2", "space_group": "C2/m", "property": "point defect", "of": {"defect": "O on Cl's site"}, "method": {"name": "HSE06 supercell at one k-point, with the atoms held where r²SCAN+rVV10 left them after a search in PBEsol, and corrected for its size", "program": "VASP 6.6.1, with our DFT code for the band gap and the permittivities, and pydefect 0.10.1 for the correction"}, "notes": ["Charges from +3 to −1 were calculated, in a supercell of 88 atoms whose images lie 10.9 Å apart. There, at one mean-value k-point, away from Γ, VASP relaxed 15 defect structures with PBEsol, and then, with r²SCAN+rVV10, the best at each charge that the defect held. A relaxation stops, often at its first step in the second functional, once it is predicted to gain under 4 meV more in the first or 8 meV in the second, and that gain is counted. One that runs out of steps may have up to 50 meV left. The size correction (after Kumagai and Oba) uses a static permittivity of 4.0 to 5.5 by axis.", "The remaining notes are on the crystal's structure and ground state.", "The gap in r²SCAN+rVV10 is typically 20 to 30% too narrow, by our tests."], "caution": "Some of these results are doubtful; see the notes after them.", "structure": {"cell": {"a": 8.066, "b": 8.049, "c": 3.724, "beta": 90.97}, "sites": [["Mg", "2a", 0, 0, 0], ["N", "4i", 0.2654, 0, 0.0079], ["H", "4i", 0.316, 0, 0.7599], ["H", "8j", 0.1851, 0.3989, 0.8645], ["Cl", "4h", 0, 0.2162, 0.5]], "relaxed_in": "r²SCAN+rVV10", "starting_structure": "a calculated one from the Materials Project"}, "values": {"host_band_gap_eV": 6.37, "stable_charges": [1, 0, -1], "transition_levels": [{"charges": "+1/0", "above_valence_band_eV": 1.51, "below_conduction_band_eV": 4.86}, {"charges": "0/-1", "above_valence_band_eV": 2.82, "below_conduction_band_eV": 3.55}]}, "ground_state": {"method": "r²SCAN+rVV10", "program": "our DFT code", "energy_above_hull_meV_per_atom": 0, "magnetic_order": "none"}, "notes_on_the_results": {"notes": ["The perfect crystal gains by a distortion that a defect or a carrier set off in another calculation, so it is probably unstable at 0 K, and these numbers are for the undistorted form.", "VASP then ran HSE06 on three of the defect's structures and on the perfect cell, with the atoms held. Those are the states that were stable in r²SCAN or might become so, and the hybrid hasn't tested any other charge. The valence-band top is the perfect cell's highest level, moved by r²SCAN's step from its k-point to the true top, and the gap of 6.4 eV is HSE06's by our DFT code.", "As the Fermi level rises through the gap, the defect's charge goes from +1 to 0, then −1. (+1/0) lies 1.51 eV above the valence-band top and 4.86 eV below the conduction-band bottom. (0/−1) lies 2.82 eV above the valence-band top and 3.55 eV below the conduction-band bottom.", "Counting from the valence-band top, the study from r²SCAN+rVV10's energies, in the same gap, has (+1/0) at 1.29 eV; (0/−1) at 2.69 eV.", "At a charge of −1, it has 2 Mg at 1.90 Å and 4 H at 2.17 to 2.33 Å, where Cl had 4 H at 2.48 to 2.90 Å and 2 Mg at 2.55 Å, and 2 Mg atoms have moved 0.8 Å towards the defect's site. At a charge of 0, with one unpaired electron and 95% of the atoms' spin on one O, it has 2 Mg at 2.03 to 2.10 Å, where Cl had 4 H at 2.48 to 2.90 Å and 2 Mg at 2.55 Å (of which 4 H are now 2.78 to 3.37 Å away), and lies 0.5 Å off the site. At a charge of +1, it has 1 Cl at 1.68 Å and 2 Mg at 2.06 Å, where Cl had 4 H at 2.48 to 2.90 Å and 2 Mg at 2.55 Å (of which 4 H are now 3.97 to 4.91 Å away), and lies 2.0 Å off the site.", "At a charge of +2 at least one starting structure didn't settle, or rearranged the whole cell, and is left out.", "At a charge of +1 it has moved so far that it is really an interstitial beside a vacancy. Only the nearest neighbours are listed, so longer bonds may be left out.", "HSE06 often makes so wide a gap too narrow, by a few tenths of an eV or, in the widest, by over 2 eV, so levels may lie further from one edge or both than is given, and one just inside the true gap may be missed.", "The remaining notes are on the crystal's structure and ground state.", "The crystal's relaxation began in space group C2 with 11 atoms in the primitive cell, and ended within 0.03 Å of the higher symmetry of space group C2/m."], "on_the_method": {"known_error": "Only two deep acceptors' levels were checked, which were 0.06 and 0.13 eV deeper than measured."}}, "run_times": {"this_property": ["Our DFT code, r²SCAN single point, 2 runs (11 atoms): 6 s (72 k-points) and 12 s (320 k-points) on 4 vCPUs (Intel Xeon).", "Our DFT code, r²SCAN single point with band energies, 3 runs (11 atoms): from 7 s (72 k-points, bands at 5 k-points) to 11 s (72 k-points, bands at 151 k-points) on 4 vCPUs (Intel Xeon), summing to 27 s.", "Our DFT code, HSE06 single point (11 atoms, 54 k-points): 15 s on 16 vCPUs (Intel Xeon).", "Our DFT code, r²SCAN DFPT Γ-point phonons, permittivity and Born charges with their ground state (11 atoms, 72 k-points, further k-points of its own for the field's response): 19 s on 16 vCPUs (Intel Xeon).", "pydefect, finite-size charge corrections, 18 runs: 2 to 4 s each on 4 vCPUs, summing to 46 s.", "Its runs, timed or not, include those on the perfect crystal, and the semilocal search for the defect's structures."]}}